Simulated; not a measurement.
{"formula": "RbScW2O8", "space_group": "P-3m1", "property": "refractive index and optical absorption", "method": {"name": "r²SCAN by independent particles, moved to HSE06's gap, without excitons, local fields, phonons or spin–orbit coupling", "program": "dft", "known_error": "In our tests on 54 crystals with direct gaps over 1.2 eV, it missed the refractive index measured below the gap by 3% on average, while Abbe numbers were about a quarter too high, and absorption near the edge was often only half the measured."}, "notes": ["If p, d or f levels of W form a band edge, spin–orbit coupling mixes them, which can brighten a weak or forbidden transition, though not one that parity forbids.", "The onsets share the error of HSE06's gap. In our tests on 35 oxides of early transition metals to which it gave over 4 eV, HSE06's gap was always wider than the measured one, mostly an edge of absorption, by 1.0 eV on average.", "The remaining notes are on the crystal's structure and ground state.", "In a wide-gap oxide of Ti, V, Nb, Ta, Mo or W, the gap in r²SCAN is typically 0 to 15% below the measured edge of absorption, by our tests."], "caution": "Some of these results are doubtful; see the notes after them.", "structure": {"cell": {"a": 5.833, "c": 7.541}, "sites": [["Rb", "1a", 0, 0, 0], ["Sc", "1b", 0, 0, 0.5], ["W", "2d", "1/3", "2/3", 0.2591], ["O", "2d", "1/3", "2/3", 0.0286], ["O", "6i", 0.1654, 0.8346, 0.3341]], "relaxed_in": "r²SCAN", "starting_structure": "a calculated one from the Materials Project"}, "values": {"refractive_index_at_long_wavelengths": 1.77, "electronic_permittivity": 3.12, "refractive_index_at_589_nm": 1.8, "refractive_index_at_589_nm_by_polarisation": {"across c": 1.78, "along c": 1.82}, "birefringence_at_long_wavelengths": 0.037, "birefringence_at_589_nm": 0.038, "abbe_number": 37, "onset_of_direct_absorption_at_1_per_μm_eV": 5.9, "onset_above_band_gap_eV": 0.14, "onset_of_direct_absorption_at_10_per_μm_eV": 6.16, "direct_absorption_at_589_nm_per_μm": 0, "efficiency_of_an_ideal_solar_cell_0.5_μm_thick_by_direct_absorption_percent": 0.0}, "ground_state": {"method": "r²SCAN", "program": "dft", "energy_above_hull_meV_per_atom": 6, "magnetic_order": "none"}, "notes_on_the_results": {"notes": ["Every transition is moved up by 1.15 eV, which makes the least direct gap 5.82 eV, as in HSE06. The band gap in HSE06 is 5.75 eV, and without phonons nothing is absorbed between the two.", "The transition across r²SCAN's least direct gap, at Γ, is forbidden or nearly so: its Kane energy 2|p|²/m is under 0.01 eV. The first transition at that point whose mean Kane energy is 1 eV or more lies 0.10 eV higher.", "The polarisations' onsets lie close together: their spread, from where one reaches 1 per μm to where all do, is 0.02 eV.", "Up to 13 eV, the mean ε₂, smoothed by 0.1 eV, has 5 peaks, of which the lowest in energy and the most prominent are 5.8 at 7.5 eV, 3.1 at 9.1 eV, 3.6 at 10.6 eV and 4.1 at 11.4 eV.", "Spin–orbit coupling, which is left out, narrows the least direct gap by 0.05 eV, and may move the onsets by as much.", "The remaining notes are on the crystal's structure and ground state.", "The crystal lies 6 meV per atom above another structure of this formula, one from the Materials Project in space group C2/c."]}, "run_times": {"this_property": ["HSE06 single point with band energies (12 atoms, 36 k-points, bands at 3 k-points): 10 s on 16 vCPUs (AMD EPYC).", "r²SCAN single point with independent-particle optics (12 atoms, 100 k-points, 108 bands, k·p interpolation between the k-points): 91 s on 4 vCPUs (Intel Xeon).", "r²SCAN single point with independent-particle optics (12 atoms, 100 k-points, 1 k-point for the optics, 42 empty bands): 20 s on 4 vCPUs (Intel Xeon).", "Together these used 10 vCPU-minutes."]}}